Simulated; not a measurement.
{"formula": "MgZrAgIn", "space_group": "Pmmm", "property": "plasma frequency and Fermi velocity", "method": {"name": "r²SCAN", "program": "The DFT code and BoltzTraP2 26.3.1", "known_error": "In our tests on 28 metals, its plasma frequencies missed the measured ones by 13% in the median and were mostly too high, most of all in the magnets Fe and FeSn, at 1.7 and 2.6 times the measured."}, "notes": ["BoltzTraP2 interpolated the bands from 396 irreducible k-points. The sums over the Fermi surface are at 300 K, without spin–orbit coupling. The plasma frequency is Drude's, unscreened. All electrons are taken to have one mean free path λ, which isn't calculated. Correlations that make electrons heavier are left out."], "structure": {"cell": {"a": 4.072, "b": 4.359, "c": 4.635}, "sites": [["Mg", "1a", 0, 0, 0], ["Zr", "1g", 0, 0.5, 0.5], ["Ag", "1f", 0.5, 0.5, 0], ["In", "1d", 0.5, 0, 0.5]], "relaxed_in": "r²SCAN", "starting_structure": "a calculated one from the Alexandria database"}, "values": {"plasma_frequency_eV": 4.21, "rms_fermi_velocity_1e5_m_per_s": 5.11, "resistivity_times_mean_free_path_1e-16_ohm_m2": 15.4, "lowest_plasma_frequency_eV": 3.43, "highest_plasma_frequency_eV": 4.95, "resistivity_times_mean_free_path_along_best_axis_1e-16_ohm_m2": 11.9, "resistivity_times_mean_free_path_along_worst_axis_1e-16_ohm_m2": 20.7}, "ground_state": {"method": "r²SCAN", "program": "dft", "energy_above_hull_meV_per_atom": 105, "magnetic_order": "none"}, "notes_on_the_results": {"notes": ["The plasma frequency is 4.95 eV along a, 4.11 along b and 3.43 along c, with a root mean square of 4.21. On their own k-mesh, these sums have 0.53 states per eV and atom at the Fermi level.", "The resistivity times λ is 11.9 × 10⁻¹⁶ Ω m² along a, 16.0 along b and 20.7 along c, with a harmonic mean of 15.4."]}, "run_times": {"this_property": ["r²SCAN single point with band energies, 3 runs (4 atoms, 504 k-points): from 18 s (bands at 320 k-points) to 20 s (bands at 396 k-points) on 4 vCPUs (Intel Xeon), summing to 58 s.", "BoltzTraP2, band interpolation and Boltzmann transport, 2 runs (4 atoms, 5 bands): 6 s (160 irreducible k-points) and 7 s (396 irreducible k-points) on 4 vCPUs (Intel Xeon).", "Together these used 4.7 vCPU-minutes."]}}